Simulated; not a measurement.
{"formula": "Rb2KInF6", "space_group": "I4/m", "property": "Bader charges", "method": {"name": "r²SCAN, with Bader's analysis of the density", "program": "our DFT code", "known_error": "In our tests on over 100 crystals, our DFT code's and VASP's mean charges of an element differed by 0.01 e in the median, and by about 0.3 e at most, in perchlorates, where our DFT code's match a calculation with all the electrons."}, "notes": ["A Bader charge is not an oxidation state: in a salt it's usually smaller, and in an alloy it also counts how the atoms share the space.", "Our own script averages the atoms' charges, and gives any maximum of the density on a bond between two like atoms of a non-metal or metalloid to those atoms.", "The remaining notes are on the crystal's structure and ground state.", "The gap of a halide in r²SCAN is typically 25 to 35% too narrow, by our tests."], "structure": {"cell": {"a": 6.35, "c": 9.264}, "sites": [["Rb", "4d", 0, 0.5, 0.25], ["K", "2a", 0, 0, 0], ["In", "2b", 0, 0, 0.5], ["F", "4e", 0, 0, 0.2748], ["F", "8h", 0.2148, 0.3396, 0]], "relaxed_in": "r²SCAN", "starting_structure": "a measured one from the Crystallography Open Database"}, "values": {"mean_charges_e": {"Rb": 0.91, "K": 0.89, "In": 2.17, "F": -0.81}, "mean_basin_volumes_Å3": {"Rb": 27.2, "K": 18.3, "In": 11.0, "F": 17.2}}, "ground_state": {"method": "r²SCAN", "program": "our DFT code", "energy_above_hull_meV_per_atom": 0, "magnetic_order": "none"}, "run_times": {"this_property": ["Our DFT code, r²SCAN single point with Bader charges (10 atoms, 6×6×6 k-mesh): 10 s on 4 vCPUs (AMD EPYC)."]}}